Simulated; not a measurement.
{"formula": "Ba4Se3S", "space_group": "Cmmm", "property": "band gap", "method": {"name": "HSE06, without phonons or spin–orbit coupling, but for the values that name the coupling", "program": "dft", "known_error": "In our tests on 150 semiconductors to which it gave 1 to 4 eV, HSE06 missed the measured gap by 0.3 eV on average, and was up to about 1 eV too narrow in ionic ones."}, "notes": ["The change that spin–orbit coupling makes to the gap is from HSE06 made self-consistent with it.", "In our tests on 16 gaps under 4 eV, HSE06 with the coupling was 0.2 eV narrower than measured on average, and it can be 1 eV narrower in an ionic crystal."], "structure": {"cell": {"a": 9.271, "b": 13.11, "c": 4.634}, "sites": [["Ba", "4g", 0.2446, 0, 0], ["Ba", "4j", 0, 0.2472, 0.5], ["Se", "2c", 0.5, 0, 0.5], ["Se", "4e", 0.25, 0.25, 0], ["S", "2d", 0, 0, 0.5]], "relaxed_in": "r²SCAN+rVV10", "starting_structure": "a calculated one from the Alexandria database"}, "values": {"band_gap_eV": 2.85, "gap_type": "direct", "valence_top_at": "Γ", "conduction_bottom_at": "Γ", "least_direct_gap_eV": 2.85, "band_gap_with_spin_orbit_eV": 2.72, "least_direct_gap_with_spin_orbit_eV": 2.72}, "ground_state": {"method": "r²SCAN+rVV10", "program": "dft", "energy_above_hull_meV_per_atom": 5, "band_gap_eV": 2.33, "magnetic_order": "none"}, "run_times": {"this_property": ["HSE06 single point with band energies, 2 runs (8 atoms): 16 s (16 k-points, bands at 3 k-points) and 35 s (45 k-points, bands at 7 k-points) on 16 vCPUs (AMD EPYC).", "r²SCAN+SOC single point with band energies (8 atoms, 24 k-points, with a search for the band edges over many further k-points): 19 s on 16 vCPUs (AMD EPYC).", "HSE06+SOC single point (8 atoms, 16 k-points): 41 s on 16 vCPUs (AMD EPYC).", "r²SCAN single point, 2 runs (8 atoms): 7 s (32 k-points) and 13 s (128 k-points) on 4 vCPUs (AMD EPYC).", "r²SCAN single point with band energies, 2 runs (8 atoms, 32 k-points): 20 s (bands at 79 k-points) and 20 s (bands at 22 k-points) on 4 vCPUs (AMD EPYC).", "Together these used 34 vCPU-minutes."]}}